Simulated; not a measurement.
{"formula": "Co2MnIn", "space_group": "P4/mmm", "property": "altermagnetism and spin splitting", "method": {"name": "r²SCAN", "program": "dft", "known_error": "Its classing of a given order agreed with a second analysis for all 137 antiferromagnets in our tests, so it is as sure as the calculated order and structure."}, "notes": ["The remaining notes are on the crystal's structure and ground state.", "r²SCAN puts the magnetic metals Cr, Fe and Co too low in energy beside many of their compounds, so one that has been made can seem unstable, most of all where that element is among its competing phases.", "r²SCAN can give a metal moments that are too large, or that the real one lacks, and can choose the wrong order."], "structure": {"cell": {"a": 3.019, "c": 5.917}, "sites": [["Co", "2g", 0, 0, 0.2292], ["Mn", "1c", 0.5, 0.5, 0], ["In", "1d", 0.5, 0.5, 0.5]], "relaxed_in": "r²SCAN", "starting_structure": "a calculated one from the Alexandria database"}, "values": {"is_altermagnet": false, "largest_spin_moment_within_a_sphere_μB": 3.35}, "ground_state": {"method": "r²SCAN", "program": "dft", "energy_above_hull_meV_per_atom": 146, "magnetic_order": "antiferromagnetic"}, "notes_on_the_results": {"notes": ["In the calculated order, spins are parallel out to 3.02 Å, and opposed in all of the Co–Co pairs at 3.21 Å and in none at 4.06 Å. The real crystal's pattern can be another.", "It isn't an altermagnet, since a translation takes one spin's atoms to the other's, which makes the two spins' bands the same at every k-point. None of the orders that were searched is one."]}}